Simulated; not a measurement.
{"title": "On bare monoclinic ZrO₂(-111), one Zr atom takes 2 tfac", "sort": "removal by an acid", "process": "A model of a step in thermal atomic layer etching. Materials and reagents are varied systematically, so this pair needn't be a known or workable etch.", "surface": "bare monoclinic ZrO₂(-111). The reacting atom is one of the top Zr atoms, chosen for its low coordination. It starts with 6 O as neighbours.", "notation": "Each energy is that of its equation's right side less the left, so it's negative where energy is released. What isn't in square brackets is a gas. tfac is trifluoroacetylacetonate.", "series": [{"series": "On oxides, a metal atom takes 2 tfac", "what_changes": "the surface", "here": "bare monoclinic ZrO₂(-111)"}, {"series": "On bare monoclinic ZrO₂(-111), one Zr atom takes 2 of an anionic ligand", "what_changes": "the ligand", "here": "tfac"}, {"series": "On bare monoclinic ZrO₂(-111), one Zr atom takes one tfac after another", "what_changes": "their number", "here": 2}], "method": {"slab": "The slab was cut from the bulk crystal, with 3 trilayers, of which the lowest is held. Its back is bare and relaxed. For this record DFT relaxed all but the 36 held atoms of the slab's 108 (Zr₃₆O₇₂), in a periodic cell of 11.97 by 12.18 Å at 114° (1.33 nm²) that is 27.5 Å high.", "dft": "Plane-wave PAW DFT in our DFT code, with a cutoff of 570 eV (around which the plane waves fade out), the Γ point alone, Gaussian smearing of 0.02 eV and a dipole correction. Each gas is one molecule in a box, at the same cutoff. Structures were converged on r²SCAN+rVV10's own forces, to 0.03 eV/Å unless a doubt says otherwise, by our optimiser, in which a learned potential only chooses the next point. Each energy is then a single point with a search for lower electronic states, magnetic ones included. The values in HSE06-D3(BJ), rev-vdW-DF2, RPBE and ωB97M-V are such single points on r²SCAN+rVV10's structures, and not those methods' own minima or saddles. RPBE has no dispersion term, so can put a state that dispersion binds, as it does a large adsorbed molecule, far too high.", "search": "Each changed surface was searched with the potential PET-MAD-S 1.6, learned from r²SCAN without spin, with D3(BJ) added, in 432 to 864 relaxations from random starts, short hot dynamics, ligands placed anew, hops of anions and hops of protons. Only forms in which every ligand is whole and bonded to the reacting atom, and no other metal atom has moved by over 1.6 Å, were counted. Those counts include a deeper search, from new starts and with more moves of anions, for the surface with 1 tfac on its Zr atom and 1 H on its O atoms and the surface with 2 tfac on its Zr atom and 2 H on its O atoms. For the surface with 2 tfac on its Zr atom and 2 H on its O atoms, DFT also relaxed a form that was found from another start, or on the matching slab of Hf. Molecules' shapes and spins were searched with the learned potential OrbMol-v2. DFT relaxed the lowest one or few of each, and its own lowest is given. A lower form may exist."}, "known_errors": ["This sort missed our check against whether acetylacetone etches oxide powders continuously, a little or not at all, which tests only an order. Over 9 cases, the energy of an atom's whole removal from one flat face in r²SCAN+rVV10 put 7 of 20 like pairs (35%) in the measured order, where the mark was 75% and chance gives 50%. So these energies alone don't tell which oxides an acid etches. No other acid was tested. Split afterwards, 4 of 6 pairs of one valence were right, but only 3 of the other 14. The likely reason is that these energies lack the entropy of the gas that is used up, and so favour a metal that takes more ligands.", "A search with twice the effort and another seed led DFT to a form of one of the changed surfaces over 0.1 eV lower in 11 of 46 repeated cases (by up to 1.33 eV). Those repeats were made without any deeper search. On halides, slabs with 1.5 to 2.1 times the atoms changed 12 cases' energies by 0.076 eV on average (2.1% of their mean size), and by at most 0.22. VASP, on the same structures and where it found the same total moments, changed 26 cases' energies by 0.035 eV on average (1.3% of their mean size), and by at most 0.18. A finer k-mesh changed 24 cases' energies by 0.007 eV on average (0.2% of their mean size), and by at most 0.08.", "With two or more ligands on the atom, one search alone can miss a far lower form. ", "Molecules and crystals passed our check of the changes between like cases, against measured or tabulated enthalpies, which include the vibrations that these energies lack. r²SCAN+rVV10's mean errors, with their shares of the enthalpies' mean size, were 0.17 eV (5%) for 19 sublimations of halides, 0.10 eV (9%) for 13 gaseous dimers and adducts, 0.31 eV (33%) for 9 gas reactions that each exchange two to four F for Cl (half of it from InF₃ alone) and 0.33 eV (35%) for 4 reactions that form gaseous acetylacetonates. In the first two groups its values mostly lie above the enthalpies. On r²SCAN+rVV10's structures the four shares were 4, 8, 50 and 52% in HSE06-D3(BJ); 11, 10, 39 and 46% in rev-vdW-DF2; 43, 42, 41 and 53% in RPBE; 4, 5, 35 and 24% in ωB97M-V.", "Energies are electronic ones, extrapolated to no smearing, with no zero-point, thermal or entropy terms and no spin–orbit coupling. They hold for this slab and coverage, and the slab's size wasn't varied for this case.", "These are differences between minima. No barrier was calculated, nor any decomposition of the ligands, and each gas is the one written molecule, though some would condense or form larger ones."], "values": [{"quantity": "energy to take up the last ligand from its acid", "definition": "[the surface with 1 tfac on its Zr atom and 1 H on its O atoms] + Htfac → [the surface with 2 tfac on its Zr atom and 2 H on its O atoms]", "eV": {"r²SCAN+rVV10": -2.25, "HSE06-D3(BJ)": -2.27, "rev-vdW-DF2": -1.88, "RPBE": -0.19, "ωB97M-V": -2.41}, "agreement": "The 4 methods with dispersion agree on the sign, and span 0.53 eV, or 24% of r²SCAN+rVV10's value. RPBE, without dispersion, has the same sign as r²SCAN+rVV10."}], "notes": ["In the search for the surface with 2 tfac on its Zr atom and 2 H on its O atoms, the learned potential met a form 0.45 eV below the given one, in which a ligand was no longer bonded to the reacting atom, and which DFT didn't calculate. That form was passed over, so the state may be metastable.", "With 2 tfac, 1 of the surface's own O has changed site. That state's energy includes this, on which the methods can differ much."], "states": {"about": "All of these are r²SCAN+rVV10's, unless a key names another method. An atom's number is its place in the cell, and a bonded neighbour is any atom within about 1.3 times the sum of the covalent radii. A slab's gap and edges are those of the whole thin slab at its k-points, surface states and underside included, so they aren't the material's own. The dipole is the whole cell's, and is positive where its positive end is on top. Numbers differ from state to state. Positions are those of the reacting atom, its ligands and their bonded neighbours, or of the atoms around a vacancy, with the vacuum along +z.", "each": [{"state": "the starting surface", "formula": "Zr₃₆O₇₂", "bonds_that_tie_it_to_the_surface_Å": {"Zr99": [1.98, 2.0, 2.13, 2.26, 2.27, 2.28]}, "bader_charges_e": {"Zr99": 2.65}, "gap_eV": {"r²SCAN+rVV10": 4.17, "HSE06-D3(BJ)": 5.26}, "band_edges_from_the_vacuum_eV": {"r²SCAN+rVV10": {"highest_filled": -6.88, "lowest_empty": -2.71}, "HSE06-D3(BJ)": {"highest_filled": -7.57, "lowest_empty": -2.31}}, "dipole_e_Å": 0.0}, {"state": "the surface with 1 tfac on its Zr atom and 1 H on its O atoms", "formula": "Zr₃₆C₅H₅O₇₄F₃", "other_starts_relaxed_by_dft_lie_higher_by_eV": [0.08, 0.32], "bonded_neighbours_Å": {"Zr99": "O75 2.09, O96 2.12, O78 2.16, O118 2.19, O106 2.20, O105 2.24, O102 2.24", "H123": "O106 0.96"}, "bonds_that_tie_it_to_the_surface_Å": {"Zr99": [2.09, 2.12, 2.16, 2.2, 2.24, 2.24]}, "ligands'_bonds_to_metal_atoms_Å": ["tfac: O109–Zr89 2.14, F114–Zr91 2.54, O118–Zr99 2.19"], "rise_from_its_starting_place_Å": 0.08, "bader_charges_e": {"Zr99": 2.73, "O109": -1.26, "O118": -1.26, "sum over the ligands": -0.76}, "gap_eV": {"r²SCAN+rVV10": 3.16, "HSE06-D3(BJ)": 4.2}, "dipole_e_Å": 0.55}, {"state": "the surface with 2 tfac on its Zr atom and 2 H on its O atoms", "formula": "Zr₃₆C₁₀H₁₀O₇₆F₆", "other_starts_relaxed_by_dft_lie_higher_by_eV": [0.16, 0.2, 1.05, 1.05, 1.49], "bonded_neighbours_Å": {"Zr99": "O106 2.06, O75 2.09, O78 2.11, O134 2.18, O102 2.22, O105 2.25, O118 2.37", "H123": "O108 0.99", "H124": "O96 0.96"}, "bonds_that_tie_it_to_the_surface_Å": {"Zr99": [2.06, 2.09, 2.11, 2.22, 2.25]}, "ligands'_bonds_to_metal_atoms_Å": ["tfac: O109–Zr88 2.20, O118–Zr82 2.26, O118–Zr99 2.37", "tfac: O125–Zr89 2.16, F128–Zr91 2.57, O134–Zr99 2.18"], "rise_from_its_starting_place_Å": 0.03, "bader_charges_e": {"Zr99": 2.71, "O109": -1.25, "O118": -1.3, "O125": -1.25, "O134": -1.26, "sum over the ligands": -1.52}, "gap_eV": {"r²SCAN+rVV10": 2.87, "HSE06-D3(BJ)": 3.91}, "band_edges_from_the_vacuum_eV": {"r²SCAN+rVV10": {"highest_filled": -6.16, "lowest_empty": -3.29}, "HSE06-D3(BJ)": {"highest_filled": -6.85, "lowest_empty": -2.94}}, "dipole_e_Å": 0.53}, {"state": "Htfac", "formula": "C₅H₅O₂F₃", "bonded_neighbours_Å": {"H1": "O11 1.02"}, "bader_charges_e": {"H1": 0.65, "O11": -1.19}}]}, "run_times": ["r²SCAN+rVV10 relaxation in our DFT code, with the learned potential PET-MAD choosing the steps, 11 runs (108 to 138 atoms): 32 to 285 s each on 16 vCPUs (AMD EPYC, Intel Xeon).", "r²SCAN+rVV10 single point in our DFT code, with a search for lower electronic states, 11 runs (108 to 138 atoms): 66 to 430 s each on 16 vCPUs (AMD EPYC, Intel Xeon).", "search for low forms with the learned potential PET-MAD and D3(BJ), 5 runs (111 to 138 atoms): 1,821 to 6,244 s each on 16 vCPUs (AMD EPYC, Intel Xeon).", "search for low forms with the learned potential PET-MAD and D3(BJ), 2 runs (108 to 111 atoms): 1,792 to 2,085 s each on 32 vCPUs (AMD EPYC, Intel Xeon).", "rev-vdW-DF2 single point in our DFT code, with a search for lower electronic states, 3 runs (108 to 138 atoms): 32 to 115 s each on 16 vCPUs (AMD EPYC, Intel Xeon).", "RPBE single point in our DFT code, with a search for lower electronic states, 3 runs (108 to 138 atoms): 24 to 133 s each on 16 vCPUs (AMD EPYC, Intel Xeon).", "HSE06-D3(BJ) single point in our DFT code, with a search for lower electronic states (108 atoms): 20 s on one H200.", "ωB97M-V single point in our DFT code, with a search for lower electronic states (108 atoms): 36 s on one H200.", "HSE06-D3(BJ) single point in our DFT code, with a search for lower electronic states (123 atoms): 929 s on 16 vCPUs (Intel Xeon).", "ωB97M-V single point in our DFT code, with a search for lower electronic states (123 atoms): 3,218 s on 16 vCPUs (Intel Xeon).", "HSE06-D3(BJ) single point in our DFT code, with a search for lower electronic states (138 atoms): 24 s on one H100.", "ωB97M-V single point in our DFT code, with a search for lower electronic states (138 atoms): 46 s on one H100.", "search for a molecule's low forms with the learned potential OrbMol-v2 (15 atoms): 101 s on 8 vCPUs (AMD EPYC).", "r²SCAN+rVV10 relaxation of a molecule in our DFT code, with the learned potential OrbMol-v2 choosing the steps (15 atoms): 47 s on 16 vCPUs (AMD EPYC).", "r²SCAN+rVV10 single point of a molecule in our DFT code, with a search for lower electronic states (15 atoms): 43 s on 16 vCPUs (AMD EPYC).", "rev-vdW-DF2 single point of a molecule in our DFT code, with a search for lower electronic states (15 atoms): 20 s on 16 vCPUs (AMD EPYC).", "RPBE single point of a molecule in our DFT code, with a search for lower electronic states (15 atoms): 10 s on 16 vCPUs (AMD EPYC).", "HSE06-D3(BJ) single point of a molecule in our DFT code, with a search for lower electronic states (15 atoms): 19 s on one H200.", "ωB97M-V single point of a molecule in our DFT code, with a search for lower electronic states (15 atoms): 22 s on one H200."]}